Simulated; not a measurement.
{"formula": "In2AlN3", "space_group": "Cmc2_1", "property": "point defect", "of": {"defect": "Al vacancy"}, "method": {"name": "r²SCAN supercell at one k-point, searched from several starting structures in PBEsol, corrected for its size, and set against HSE06's band edges", "program": "VASP 6.6.1, with our DFT code for the band edges and the permittivity, and pydefect 0.10.1 for the correction", "known_error": "This sort of defect wasn't checked systematically, but donors' levels deeper than 0.1 eV were 0.4 eV from measured ones on average, and anion vacancies' 0.6 eV; formation energies were 0.5 eV off for Schottky and Frenkel pairs, nearly all in halides, and a like calculation of neutral oxygen vacancies was 0.8 eV off."}, "notes": ["Charges from +3 to −3 were calculated, in a supercell of 72 atoms whose images lie 10.2 Å apart. There, at one mean-value k-point, away from Γ, VASP relaxed 52 defect structures with PBEsol, and then, with r²SCAN, the best at each charge that the defect held. A relaxation stops, often at its first step in the second functional, once it is predicted to gain under 4 meV more in the first or 8 meV in the second, and that gain is counted. One that runs out of steps may have up to 50 meV left. The size correction (after Kumagai and Oba) uses a static permittivity of 10.5 to 12.1 by axis.", "The remaining notes are on the crystal's structure and ground state.", "The gap in r²SCAN is typically 20 to 30% too narrow, by our tests."], "caution": "Some of these results are doubtful; see the notes after them.", "structure": {"cell": {"a": 10.206, "b": 5.874, "c": 5.442}, "sites": [["In", "8b", 0.1619, 0.1736, 0], ["Al", "4a", 0, 0.341, 0.4976], ["N", "4a", 0, 0.3681, 0.1487], ["N", "8b", 0.1512, 0.1817, 0.601]], "relaxed_in": "r²SCAN", "starting_structure": "a calculated one from the Alexandria database"}, "values": {"host_band_gap_eV": 2.06, "stable_charges": [3, 2, 1, -1, -2], "further_charges_may_be_stable": true, "transition_levels": [{"charges": "+3/+2", "above_valence_band_eV": 1.11, "below_conduction_band_eV": 0.95}, {"charges": "+2/+1", "above_valence_band_eV": 1.5, "below_conduction_band_eV": 0.56}, {"charges": "+1/-1", "above_valence_band_eV": 1.97, "below_conduction_band_eV": 0.09}, {"charges": "-1/-2", "above_valence_band_eV": 2.05, "below_conduction_band_eV": 0.01}], "formation_energy_with_fermi_level_at_valence_band_top_eV": {"+3": 1.95, "+2": 3.06, "+1": 4.56, "-1": 8.5, "-2": 10.56, "-3": 13.08}, "formation_energy_with_fermi_level_in_mid_gap_eV": 5.04, "growth_for_these_energies": {"chemical_potentials_from_elements_at_0_K_eV": {"Al": -3.06}, "in_equilibrium_with": ["the phases into which the crystal would decompose, in its place", "elemental In", "solid AlN from the Materials Project", "solid InN from the Materials Project"]}, "unpaired_electrons": {"+3": 0, "+2": 1, "+1": 0, "-1": 2, "-2": 1}, "capture_of_a_carrier": {"charge_before": 2, "captures": "hole", "zero_phonon_line_eV": 1.11, "relaxation_energy_eV": 0.67, "mean_phonon_energy_meV": 69, "huang_rhys_factor": 9.7, "classical_barrier_to_nonradiative_capture_eV": 0.07, "emission_peak_if_radiative_eV": null, "emission_width_at_300_K_eV": null}}, "ground_state": {"method": "r²SCAN", "program": "our DFT code", "energy_above_hull_meV_per_atom": 12, "magnetic_order": "none"}, "notes_on_the_results": {"notes": ["Aligned by the mean electrostatic potential, HSE06's valence-band top lies 0.55 eV below r²SCAN's, and its conduction-band bottom 0.13 eV above r²SCAN's, whose gap is 1.38 eV with the supercell's settings. Unless it is said below, a deep level stays put while those edges move, so its depth changes by that edge's shift.", "The level (+1/−1) takes more than one electron at once, but there the charge 0 lies 0.07 eV higher by a hydrogen-like estimate, so near that a negative U isn't shown.", "At a charge of −2, with one unpaired electron and 59% of the atoms' spin on one N, its 4 nearest N (at first 1.90 Å away) move about 0.25 Å outwards. At a charge of −1, with two unpaired electrons and 73% of the atoms' spin on three N, its 4 nearest N (at first 1.90 Å away) move about 0.2 Å outwards. At a charge of +1, one N atom nearby moves 2.1 Å, into the empty site, and then has 3 N at 1.51 to 1.54 Å. At a charge of +2, with one unpaired electron and 49% of the atoms' spin on one N, one N atom nearby moves 2.4 Å, into the empty site, and then has 3 N at 1.43 to 1.46 Å. At a charge of +3, one N atom nearby moves 2.5 Å, into the empty site, and then has 3 N at 1.38 Å.", "By these energies the crystal can't form from N₂ at 1000 K and 1 bar (−1.03 eV for N), so, of the growths that its competing phases allow, the one that needs the least of that gas is taken, whether or not it is the best. These energies put the crystal 12 meV per atom above its competing phases of other formulas, which is within the functional's error, so it is taken as level with them, which narrows the chemical potentials' range or fixes them.", "At a charge of +2 the defect can capture a hole from the valence-band top, which frees 1.11 eV. The atoms then move, by 2.3 amu^½ Å in mass-weighted distance, and give 0.67 eV to phonons, so the emission peaks at 0.44 eV. Of that relaxation, 0.14 eV is the correction for the cell's size, mostly for the ions' polarisation beyond it. The motion and its forces are only those within the cell. By the forces that set off that motion, the phonons' mean energy is 69 meV, and so the Huang–Rhys factor is 9.7. That makes the band 0.50 eV wide at half its height in the cold, and 0.54 eV at 300 K. The two states' parabolas cross 0.07 eV up, which is the classical barrier to capture without light. Any error in HSE06's gap passes into these energies. Stiff modes rule the phonons' mean energy, so the Huang–Rhys factor is a lower bound. By these energies so much of what the capture frees goes to phonons that it would hardly give light, so its peak and width are only for information. In our tests in GaN, this method's emission peaks were 0.15 to 0.9 eV too low.", "At a charge of −1 or above, the vacancy's holes can bond the anions around it in many ways. So further starting structures brought those anions together, or moved one towards the empty site. The most promising new structures, if any, were also relaxed in r²SCAN, and count where it finds them clearly lower. A still lower one isn't ruled out. That near the conduction-band bottom, and at so high a charge, (−1/−2) may not lie in the gap at all, given the error of the correction for the cell's size.", "With the Fermi level at the conduction-band bottom, In on Al's site and a distant vacancy of In together cost 0.5 eV less, so there this vacancy may turn into such a pair.", "At a charge of −3, where it isn't stable, the last carriers may be the band's own, which only so small a cell holds near the defect. The size correction reaches 2.1 eV, so the energy at a charge of −3 is less sure. The level (−1/−2) lies inside r²SCAN's own conduction band, and would leave the gap if it moved with that edge to HSE06's. Each charge's spin was chosen at a k-point that splits degenerate levels, and in PBEsol unless another came close there, so a higher one may be the true one. At a charge of +1, +2 and +3 it has in effect become N on Al's site beside a vacancy of N. No barrier to that change was calculated, so a plain vacancy may persist, with other levels. Only the nearest neighbours are listed, so longer bonds may be left out."]}, "run_times": {"this_property": ["Our DFT code, r²SCAN single point (12 atoms, 72 k-points): 8 s on 4 vCPUs (Intel Xeon Platinum 8259CL).", "Our DFT code, HSE06 single point with band energies (12 atoms, 90 k-points, bands at 1 k-point): 50 s on 16 vCPUs (AMD EPYC).", "Our DFT code, r²SCAN single point with band energies (12 atoms, 150 k-points, bands at 4 k-points): 12 s on 4 vCPUs (AMD EPYC).", "Our DFT code, r²SCAN DFPT Γ-point phonons, permittivity and Born charges with their ground state (12 atoms, 144 k-points, 576-point k-mesh for the density and further k-points of its own for the field's response): 8.1 min on 4 vCPUs (Intel Xeon 6975P-C).", "pydefect, finite-size charge corrections, 57 runs: 2 to 3 s each on 4 vCPUs, summing to 2.1 min.", "Its runs, timed or not, include those on the perfect crystal, and any on an element, but not those behind its hull of competing phases."]}}